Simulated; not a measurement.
{"formula": "Hf2Ni2Al", "space_group": "Cmmm", "property": "plasma frequency and Fermi velocity", "method": {"name": "r²SCAN", "program": "The DFT code and BoltzTraP2 26.3.1", "known_error": "In our tests on 28 metals, its plasma frequencies missed the measured ones by 13% in the median and were mostly too high, most of all in the magnets Fe and FeSn, at 1.7 and 2.6 times the measured."}, "notes": ["BoltzTraP2 interpolated the bands from 1050 irreducible k-points. The sums over the Fermi surface are at 300 K, without spin–orbit coupling. The plasma frequency is Drude's, unscreened. All electrons are taken to have one mean free path λ, which isn't calculated. Correlations that make electrons heavier are left out."], "caution": "The crystal's structure or ground state is in some doubt; see the notes after the results.", "structure": {"cell": {"a": 3.892, "b": 12.82, "c": 3.225}, "sites": [["Hf", "4i", 0, 0.1374, 0], ["Ni", "4j", 0, 0.3089, 0.5], ["Al", "2c", 0.5, 0, 0.5]], "relaxed_in": "r²SCAN", "starting_structure": "a calculated one from the Alexandria database"}, "values": {"plasma_frequency_eV": 4.63, "rms_fermi_velocity_1e5_m_per_s": 4.56, "resistivity_times_mean_free_path_1e-16_ohm_m2": 11.1, "lowest_plasma_frequency_eV": 3.28, "highest_plasma_frequency_eV": 5.72, "resistivity_times_mean_free_path_along_best_axis_1e-16_ohm_m2": 7.65, "resistivity_times_mean_free_path_along_worst_axis_1e-16_ohm_m2": 18.7}, "ground_state": {"method": "r²SCAN", "program": "dft", "energy_above_hull_meV_per_atom": 76, "magnetic_order": "none"}, "notes_on_the_results": {"notes": ["The plasma frequency is 5.72 eV along c, 4.56 along a and 3.28 along b, with a root mean square of 4.63. On their own k-mesh, these sums have 0.64 states per eV and atom at the Fermi level.", "The resistivity times λ is 7.65 × 10⁻¹⁶ Ω m² along c, 11.7 along a and 18.7 along b, with a harmonic mean of 11.1.", "The remaining notes are on the crystal's structure and ground state.", "Another structure of this formula, one built by analogy with a form of Hf₂Ni₂In, in space group P4/mbm, lies 59 meV per atom below the crystal."]}, "run_times": {"this_property": ["r²SCAN single point with band energies, 4 runs (5 atoms, 576 k-points): from 25 s (bands at 412 k-points) to 36 s (bands at 320 k-points) on 4 vCPUs (Intel Xeon), summing to 1.9 min.", "r²SCAN single point with band energies (5 atoms, 576 k-points, bands at 1,050 k-points): 16 s on 16 vCPUs (Intel Xeon).", "BoltzTraP2, band interpolation and Boltzmann transport, 3 runs (5 atoms, 5 bands): from 6 s (165 irreducible k-points) to 10 s (1,050 irreducible k-points) on 4 vCPUs (AMD EPYC), summing to 23 s.", "Together these used 14 vCPU-minutes."]}}